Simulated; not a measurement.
{"formula": "Zn(OH)2", "space_group": "P2_12_12_1", "property": "piezoelectric response", "method": {"name": "r²SCAN, from the Berry phases and stresses of strained cells, the Born charges and the vibrations at Γ, at 0 K", "program": "dft", "known_error": "In our tests of r²SCAN on three crystals like wurtzite, d₃₃ was 2 to 20% from the measured one, and a soft crystal's coefficients, or those whose electrons' and atoms' parts largely cancel, can be much further off."}, "notes": ["The H nuclei's zero-point motion is left out, and can change the response greatly where a hydrogen bond is short or a group of atoms turns easily.", "The coefficients are the independent ones of one domain, in Voigt's notation, with x along a and y in the plane of a and b. e is for a held strain, and d for a free crystal. Both change sign in the inverted crystal.", "The remaining notes are on the crystal's structure and ground state.", "The gap in r²SCAN is typically 20 to 30% too narrow, by our tests."], "caution": "Some of these results are doubtful; see the notes after them.", "values": {"largest_longitudinal_e_C_per_m2": 0.05, "largest_longitudinal_d_pC_per_N": 1.4, "largest_shear_d_pC_per_N": 6.5, "size_of_hydrostatic_d_pC_per_N": 0.0, "largest_longitudinal_g_mV_m_per_N": 29.6, "largest_thickness_coupling_k2_percent": 0.1, "largest_shear_thickness_coupling_k2_percent": 0.4, "largest_clamped_film_e31f_C_per_m2": 0.11, "largest_harvesting_figure_GPa": 0.26, "e_C_per_m2": {"e14": 0.01, "e25": 0.0, "e36": 0.11}, "d_pC_per_N": {"d14": 0.4, "d25": 0.2, "d36": 6.5}, "elastic_constants_GPa": {"C11": 58.0, "C12": 30.4, "C13": 34.0, "C22": 77.8, "C23": 42.1, "C33": 53.8, "C44": 20.1, "C55": 25.4, "C66": 16.9}}, "structure": {"cell": {"a": 4.921, "b": 5.236, "c": 8.063}, "sites": [["Zn", "4a", 0.0617, 0.1561, 0.1268], ["O", "4a", 0.1349, 0.6107, 0.5821], ["O", "4a", 0.1872, 0.836, 0.2201], ["H", "4a", 0.143, 0.1376, 0.7827], ["H", "4a", 0.1953, 0.4366, 0.6086]], "relaxed_in": "r²SCAN", "starting_structure": "a calculated one from the Materials Project"}, "ground_state": {"method": "r²SCAN", "program": "dft", "energy_above_hull_meV_per_atom": 1, "magnetic_order": "none"}, "notes_on_the_results": {"notes": ["The longitudinal e is largest in size along (x, y, z) = (0.58, 0.58, 0.58), at +0.05 C/m². Of that, +0.21 comes from the electrons with the atoms held, and −0.16 from the atoms' shifts, to which the vibration at 401 cm⁻¹ (78% O and 18% Zn, by kinetic energy) gives −0.08.", "A plate's most nearly longitudinal thickness vibration has a coupling k² of up to 0.1%, with the plate's normal along (x, y, z) = (0.56, 0.56, 0.61). Along it, the static permittivity with the cell held is 5.2, and the stiffness against stretching is 73 GPa. A shear thickness vibration's k² is up to 0.4%, with the normal along (x, y, z) = (0.72, 0.00, 0.70). Its motion is along (x, y, z) = (0.00, 1.00, 0.00), with an e of 0.06 C/m² in size and a stiffness at zero field of 18.4 GPa. The static permittivity along that normal is 5.4.", "In a film that its substrate holds in the plane, the transverse coefficient e₃₁,f, which is the charge on its faces for a stretch in the plane, is up to 0.11 C/m² in size, with the film's normal along c. With that normal, e₃₁,f is −0.11 C/m² for a stretch along (x, y, z) = (0.71, −0.71, 0.00), against +0.11 for one across that. Of the −0.11, −0.19 comes from the electrons with the atoms held, and +0.08 from the atoms' shifts, to which the vibration at 491 cm⁻¹ (82% O and 12% Zn, by kinetic energy) gives +0.12. The harvesting figure e₃₁,f²/ε is up to 0.26 GPa, with the normal along c, where the film's relative permittivity is 5.2.", "In size, the largest longitudinal d is 1.4 pC/N, along (x, y, z) = (0.58, 0.58, 0.58). The largest voltage coefficient g of a plate with electrodes on its faces, which is d over the free crystal's permittivity, both along its normal, is 29.6 mV m/N, along (x, y, z) = (0.58, 0.58, 0.57). The largest shear coefficient of any cut is 6.5 pC/N in size, with the field along c, and the shear in the plane normal to the field. The crystal isn't polar, so an equal pressure on all sides gives no polarisation.", "The electrons' and the atoms' parts largely cancel, so e and the figures that follow from it are rough."]}, "run_times": {"this_property": ["r²SCAN DFPT Γ-point phonons, permittivity and Born charges with their ground state (20 atoms, 48 k-points, further k-points of its own for the field's response): 26 s on 16 vCPUs (AMD EPYC).", "r²SCAN single point with Berry-phase polarisation, 7 runs (20 atoms, 75 k-points): 8 to 25 s each on 4 vCPUs, summing to 79 s.", "Together these used 12 vCPU-minutes."]}}